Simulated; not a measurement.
{"formula": "Na2(H2SeO3)(SeO4)·H2O", "space_group": "Cmc2_1", "property": "lattice thermal conductivity", "of": {"temperature_K": 300}, "method": {"name": "harmonic phonons by finite displacements in r²SCAN", "program": "Our DFT code for the forces and phonopy 4.13 for the interpolation, with our own scripts for the force constants and sums", "known_error": "In our tests of r²SCAN, 11 of 136 crystals with a measured structure had an imaginary mode, and in 7 crystals whose lowest mode was at 20i to 73i cm⁻¹, VASP's lay within 9 cm⁻¹ of it."}, "notes": ["Wavevectors q are in the reciprocal axes of the conventional cell. After ≡ comes the shortest equivalent one.", "The remaining notes are on the crystal's structure and ground state.", "The gap in r²SCAN is typically 20 to 30% too narrow, by our tests."], "structure": {"cell": {"a": 6.867, "b": 11.119, "c": 9.559}, "sites": [["Na", "8b", 0.2377, 0.1709, 0], ["H", "4a", 0, 0.1733, 0.244], ["H", "4a", 0, 0.3087, 0.2227], ["H", "8b", 0.231, 0.4173, 0.9798], ["Se", "4a", 0, 0.093, 0.6762], ["Se", "4a", 0, 0.4401, 0.8051], ["O", "4a", 0, 0.0988, 0.8466], ["O", "4a", 0, 0.2282, 0.6067], ["O", "4a", 0, 0.2332, 0.1709], ["O", "4a", 0, 0.4243, 0.3763], ["O", "8b", 0.1966, 0.0198, 0.6215], ["O", "8b", 0.1943, 0.3692, 0.8941]], "relaxed_in": "r²SCAN", "starting_structure": "a calculated one from the Materials Project"}, "values": {"conductivity_W_per_m_K": null}, "ground_state": {"method": "r²SCAN", "program": "our DFT code", "energy_above_hull_meV_per_atom": 0, "magnetic_order": "none"}, "notes_on_the_results": {"notes": ["No conductivity was calculated, since the Boltzmann equation needs every phonon to be real.", "There are imaginary modes at 6 of the 6 wavevectors that were calculated. The lowest calculated mode is 90i cm⁻¹ at the zone-boundary point q = (1, 0, 0) ≡ (0, 1, 0). It has 40% of its kinetic energy on O, 32% on H and 26% on Na. H moves furthest. So the crystal would distort at 0 K, unless zero-point motion prevents it. Heat can make such a structure stable, which harmonic phonons can't show."]}, "run_times": {"this_property": ["Our DFT code, r²SCAN single point (32 atoms, 32 k-points): 28 s on 4 vCPUs (AMD EPYC).", "Our DFT code, r²SCAN single point, 236 runs: from 6 s (32 atoms, 32 k-points) to 23 s (64 atoms, 16 k-points) on 16 vCPUs, summing to 55 min.", "Our DFT code, r²SCAN DFPT permittivity and Born charges with their ground state (32 atoms, 24 k-points, further k-points of its own for the field's response): 17 s on 16 vCPUs (AMD EPYC).", "phonopy, phonon spectrum and thermal properties from given force constants (32 atoms): 7 s on 4 vCPUs (AMD EPYC).", "phonopy, phonon density of states from given force constants (32 atoms): 3 s on 4 vCPUs (AMD EPYC).", "Together these used 15 vCPU-hours."]}}